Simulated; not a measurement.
{"formula": "Ba2MgAlSi2", "space_group": "Ibam", "property": "orbital make-up of the electronic states", "method": {"name": "r²SCAN, with Löwdin's projections of the states", "program": "our DFT code", "known_error": "In our tests on 61 crystals, our DFT code and VASP agreed within 0.05 eV on a centre and 1 point on a share nine times in ten, but another choice of orbitals often changes a share by 10 to 60% of itself, and typically moves a centre by 0.1 eV, or by 0.3 for an early metal's d and 0.7 for a metal's p."}, "notes": ["Our DFT code projects the states on free atoms' orbitals, made orthogonal by Löwdin's method, and our own script averages over energy, so counts and shares are approximate.", "A shell's centre is the mean energy of the middle 80% of its filled states, over all its element's atoms, and its marks are the means around their 10% and 90% points. Its count includes its share of the bonds, so a formally empty shell has one too.", "Energies are from the Fermi level, and states are counted down to −17 eV. A shell may have gaps between its marks, so its centre is a mean and needn't be a level. Weight in a distant band can pull a mark far out, and the centre too.", "Densities of states are of both spins, and are converged to about 5%, except beside narrow peaks and in dips. Those at the Fermi level are averaged over about 0.1 eV, so beside a steep edge they take in its tail.", "The rest of the states lies in shells that aren't named, such as most elements' outer s, or in no orbital, as between the atoms. Most metals' empty p shells aren't projected on, so their neighbours' counts and shares take in part of that weight.", "The empty d shell of Ba is projected on for the shares, and not for the counts.", "The d shell of Ba is wide enough to take in part of the neighbours' states, so its weight at the Fermi level can be too high.", "These states are calculated without spin–orbit coupling, which would split Ba 5p."], "caution": "The crystal's structure or ground state is in some doubt; see the notes after the results.", "values": {"filled_shells": {"Ba 5p": {"electrons_per_atom": 6.0, "centre_eV": -14.39, "lower_mark_eV": -14.7, "upper_mark_eV": -14.0}, "Al 3p": {"electrons_per_atom": 2.2, "centre_eV": -4.67, "lower_mark_eV": -9.4, "upper_mark_eV": -1.9}, "Si 3p": {"electrons_per_atom": 3.9, "centre_eV": -2.6, "lower_mark_eV": -5.2, "upper_mark_eV": -1.2}}, "states_at_the_fermi_level_per_eV_per_atom": 0.6, "mean_states_per_eV_per_atom_in_ranges_from_the_fermi_level": {"−1.5 to 0 eV": 0.3, "−0.3 to 0 eV": 0.4, "0 to 0.3 eV": 0.67, "0 to 1.5 eV": 0.66}, "shares_at_the_fermi_level_percent": {"Ba 5d": 67, "Si 3p": 8, "Al 3p": 5, "the rest": 20}, "states_at_the_fermi_level_per_eV_per_atom_of_its_element": {"Ba 5d": 1.2, "Al 3p": 0.19, "Si 3p": 0.14}}, "structure": {"cell": {"a": 6.399, "b": 15.868, "c": 6.393}, "sites": [["Ba", "8j", 0.2501, 0.1694, 0], ["Mg", "4a", 0, 0, 0.25], ["Al", "4b", 0.5, 0, 0.25], ["Si", "8j", 0.2342, 0.4071, 0]], "relaxed_in": "r²SCAN", "starting_structure": "a calculated one from the Alexandria database"}, "ground_state": {"method": "r²SCAN", "program": "our DFT code", "energy_above_hull_meV_per_atom": 63, "magnetic_order": "ferromagnetic", "kind_of_order_is_decided_in_this_method": false}, "notes_on_the_results": {"notes": ["Within 1.5 eV of the Fermi level the density of states, per eV and atom and averaged over about 0.1 eV, is highest (0.92) at the upper end of that range. Within 1.5 eV of the Fermi level it is lowest (0.077) at −0.55 eV.", "The remaining notes are on the crystal's structure and ground state.", "The magnetic order is undecided, since the lowest states are too close to rank with confidence. DFT often gives a metal weak moments that the real one lacks, so this one's may not be real."]}, "run_times": {"this_property": ["Our DFT code, r²SCAN single point with density of states, 2 runs (12 atoms, 6×6×6 k-mesh, 11×11×11 k-mesh for the density of states, spin-polarised): 59 to 83 s each on 16 vCPUs (AMD EPYC).", "Of these, the runs added for the analysis of the shells (methods run: r²SCAN) used 16 vCPU-minutes.", "Of these, the runs added for the analysis of the Fermi level (methods run: r²SCAN) used 22 vCPU-minutes.", "A calculation may also rest on runs that weren't added for it."]}}